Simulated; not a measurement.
{"formula": "RbNaHfS3", "space_group": "C2/c", "property": "refractive index and optical absorption", "method": {"name": "r²SCAN+rVV10 by independent particles, moved to HSE06's gap, without excitons, local fields, phonons or spin–orbit coupling", "program": "dft", "known_error": "In our tests on 54 crystals with direct gaps over 1.2 eV, it missed the refractive index measured below the gap by 3% on average, while Abbe numbers were about a quarter too high, and absorption near the edge was often only half the measured."}, "notes": ["The onsets share the error of HSE06's gap. In our tests on 150 semiconductors to which it gave 1 to 4 eV, HSE06 missed the measured gap by 0.3 eV on average, and was up to about 1 eV too narrow in ionic ones.", "The remaining notes are on the crystal's structure and ground state.", "The gap in r²SCAN+rVV10 is typically 20 to 30% too narrow, by our tests."], "structure": {"cell": {"a": 7.015, "b": 13.647, "c": 6.776, "beta": 101.16}, "sites": [["Rb", "4e", 0, 0.2434, 0.25], ["Na", "4e", 0, 0.9232, 0.25], ["Hf", "4e", 0, 0.5536, 0.25], ["S", "4e", 0, 0.7253, 0.25], ["S", "8f", 0.2317, 0.461, 0.5016]], "relaxed_in": "r²SCAN+rVV10", "starting_structure": "a calculated one, made by putting other elements into a structure from the Materials Project or the Crystallography Open Database and relaxing it with the learned potential PET-OMat"}, "values": {"refractive_index_at_long_wavelengths": 2.11, "electronic_permittivity": 4.46, "refractive_index_at_589_nm": 2.22, "refractive_index_at_589_nm_by_polarisation": {"at 22° from a": 2.11, "along b": 2.24, "at 11° from c": 2.31}, "birefringence_at_long_wavelengths": 0.144, "birefringence_at_589_nm": 0.196, "abbe_number": 12, "onset_of_direct_absorption_at_1_per_μm_eV": 3.25, "onset_above_band_gap_eV": 0.14, "onset_of_direct_absorption_at_10_per_μm_eV": 3.56, "direct_absorption_at_589_nm_per_μm": 0, "efficiency_of_an_ideal_solar_cell_0.5_μm_thick_by_direct_absorption_percent": 2.4}, "ground_state": {"method": "r²SCAN+rVV10", "program": "dft", "energy_above_hull_meV_per_atom": 36, "magnetic_order": "none"}, "notes_on_the_results": {"notes": ["Every transition is moved up by 0.63 eV, which makes the least direct gap 3.23 eV, as in HSE06. The band gap in HSE06 is 3.11 eV, and without phonons nothing is absorbed between the two.", "The transition across r²SCAN+rVV10's least direct gap, at Γ, is weak: its Kane energy 2|p|²/m is 0.91 eV, as a mean over polarisations. The first transition at that point whose mean Kane energy is 1 eV or more lies 1.48 eV higher.", "Some polarisation reaches 1 per μm at 3.23 eV, and at 3.45 eV all of them do, a spread of 0.22 eV. The first polarisation lies at 38° from c and the last along b, 90° apart.", "Up to 10 eV, the mean ε₂, smoothed by 0.1 eV, has peaks of 3.2 at 3.8 eV, 6.3 at 5.0 eV and 5.3 at 8.4 eV.", "Sunlight (AM1.5G) offers 1.3 mA/cm² above the band gap of 3.11 eV, of which a film 500 nm thick on a mirror, with no reflection at its front, absorbs 0.9 by direct transitions. With only the radiative loss of a perfect absorber with that gap, a film's efficiency would be 2.4%."]}, "run_times": {"this_property": ["HSE06 single point with band energies (12 atoms, 32 k-points, bands at 3 k-points): 15 s on 16 vCPUs (AMD EPYC).", "r²SCAN+rVV10 single point with independent-particle optics (12 atoms, 60 k-points, 30-point k-mesh for the optics, 130 bands, k·p interpolation between the k-points): 75 s on 4 vCPUs (Intel Xeon).", "r²SCAN+rVV10 single point with independent-particle optics (12 atoms, 60 k-points, 1 k-point for the optics, 36 empty bands): 43 s on 4 vCPUs (Intel Xeon).", "Together these used 12 vCPU-minutes."]}}